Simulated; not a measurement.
{"formula": "CaIn2Si2O8", "space_group": "P2_1/c", "property": "effective masses", "method": {"name": "r²SCAN without spin–orbit coupling or phonons, as the bare bands' conductivity masses, averaged over each edge's carriers at 300 K", "program": "The DFT code and BoltzTraP2 26.3.1", "known_error": "We have no test on bands as narrow as its holes', whose masses depend strongly on the functional, and whose real carriers often hop as small polarons, while in our tests the electrons' masses of 12 semiconductors were 8% off HSE06's."}, "notes": ["A carrier's mass is the harmonic mean over directions.", "The distance to the next band is the least at one k-point, among the states within 0.1 eV of the edge.", "Coordinates of k are in the reciprocal axes of the conventional cell.", "The remaining notes are on the crystal's structure and ground state.", "The gap in r²SCAN is typically 20 to 30% too narrow, by our tests."], "structure": {"cell": {"a": 5.008, "b": 8.977, "c": 9.21, "beta": 114.87}, "sites": [["Ca", "2a", 0, 0, 0], ["In", "4e", 0.0616, 0.1099, 0.66], ["Si", "4e", 0.3578, 0.6722, 0.2427], ["O", "4e", 0.1861, 0.6698, 0.7136], ["O", "4e", 0.2564, 0.5516, 0.3426], ["O", "4e", 0.2606, 0.5823, 0.0714], ["O", "4e", 0.289, 0.1983, 0.1651]], "relaxed_in": "r²SCAN", "starting_structure": "a calculated one from the Open Quantum Materials Database"}, "values": {"electron_mass_mₑ": 0.47, "electron_masses_by_direction_mₑ": {"along b": 0.45, "at 15° from [101]": 0.46, "at 20° from [10−1]": 0.51}, "electron_density_of_states_mass_mₑ": 0.47, "effective_density_of_conduction_states_at_300_K_per_cm3": 8e+18, "conduction_bottom_at": "Γ", "distance_to_the_next_conduction_band_eV": 1.83, "hole_mass_mₑ": 6.7, "hole_masses_by_direction_mₑ": {"at 5° from the normal to the bc plane": 3.7, "at 5° from c": 6.4, "along b": 46}, "hole_density_of_states_mass_mₑ": 10, "effective_density_of_valence_states_at_300_K_per_cm3": 8.2e+20, "valence_top_at": "zone-boundary point k = (0, 0.5, 0)", "distance_to_the_next_valence_band_eV": 0.0}, "ground_state": {"method": "r²SCAN", "program": "dft", "energy_above_hull_meV_per_atom": 83, "magnetic_order": "none"}, "notes_on_the_results": {"notes": ["Two bands meet at the valence top, to within 5 meV.", "The remaining notes are on the crystal's structure and ground state.", "The crystal's relaxation began in space group P2_1 with 26 atoms in the primitive cell, and ended within 0.03 Å of the higher symmetry of space group P2_1/c."]}, "run_times": {"this_property": ["r²SCAN single point with band energies, 5 runs (26 atoms, 36 k-points): from 19 s (bands at 52 k-points) to 78 s (bands at 320 k-points) on 16 vCPUs, summing to 4.0 min.", "r²SCAN single point with band energies (26 atoms, 36 k-points, bands at 1 k-point): 25 s on 4 vCPUs (AMD EPYC).", "BoltzTraP2, band interpolation and Boltzmann transport (26 atoms, 11 bands, 378 irreducible k-points): 6 s on 4 vCPUs (Intel Xeon).", "Together these used 67 vCPU-minutes."]}}